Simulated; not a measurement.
{"formula": "Gd3MgAlS7", "space_group": "P6_3", "property": "relaxed structure and formation energy", "method": {"name": "r²SCAN", "program": "dft", "known_error": "On compounds other than oxides and halides in our tests, it missed measured formation enthalpies by 0.06 eV per atom and volumes by 1.6% on average. Its competing phases and elements may have used any of our builds. Put on one zero, their energies agreed within 0.13 meV per atom in nine of ten, but about one magnetic run in fifty ended in another state."}, "notes": ["A learned potential took the relaxation's first steps, and DFT finished it. No distortion of lower symmetry was looked for, except any that an order of spins or orbitals brings, so the crystal may be unstable against one.", "The hull is built from a list of measured and predicted phases of these elements, in the same method. Most of those were relaxed by a learned potential and then loosely by DFT, which in a few left the potential's cell as it was.", "A label such as S1 counts that element's sites, in the structure's order.", "Our list of phases has no other structure of this formula, so none was compared.", "The gap in r²SCAN is typically 20 to 30% too narrow, by our tests.", "r²SCAN can choose the wrong magnetic order, or give one to a crystal that really has none."], "caution": "Some of these results are doubtful; see the notes after them.", "values": {"formation_energy_eV_per_atom": -2.022, "energy_above_hull_meV_per_atom": 10, "cohesive_energy_eV_per_atom": 5.19, "band_gap_eV": 2.56, "gap_is_direct": false, "least_direct_gap_eV": 2.61, "density_g_per_cm3": 4.86, "volume_Å3_per_atom": 21.3, "magnetic_order": "antiferromagnetic", "kind_of_order_is_decided_in_this_method": false, "net_moment_μB_per_formula_unit": 0.0, "dimensions_of_bonding": 3, "is_polar": true, "nearest_neighbours_Å": {"Al–S": 2.23, "Mg–S": 2.53, "Gd–S": 2.78}, "neighbours": {"Gd": "7 S at 2.78 to 3.02 Å [1 more S at 3.80 Å]", "Mg": "6 S (3 at 2.53 and 3 at 2.60 Å) [MgS₆ octahedron, angles 86 to 92°]", "Al": "4 S (1 at 2.23 and 3 at 2.25 Å) [AlS₄ tetrahedron, angles 104 to 115°]", "S1": "1 Al at 2.23 Å and 3 Gd at 2.79 Å", "S2": "1 Al at 2.25 Å and 3 Gd (1 at 2.78, 1 at 2.87 and 1 at 3.02 Å)", "S3": "2 Mg at 2.53 and 2.60 Å and 3 Gd (2 at 2.83 and 1 at 2.95 Å)"}, "shortest_distances_of_other_pairs_Å": {"Mg–Mg": 3.09, "Gd–Mg": 3.42, "Gd–Al": 3.59}, "lowest_mixture_of_other_formulas": [{"formula": "Gd3AlS6", "space_group": "Cmc2_1", "share_of_atoms": 0.833, "formation_energy_eV_per_atom": -2.103, "structure_is_by_analogy": true}, {"formula": "MgS", "space_group": "Fm-3m", "share_of_atoms": 0.167, "formation_energy_eV_per_atom": -1.677, "structure_is_from": "the Materials Project"}], "energy_above_that_mixture_meV_per_atom": 10}, "structure": {"cell": {"a": 9.78, "c": 6.171}, "sites": [["Gd", "6c", 0.1512, 0.38, 0], ["Mg", "2a", 0, 0, 0.3244], ["Al", "2b", "1/3", "2/3", 0.4231], ["S", "2b", "1/3", "2/3", 0.7852], ["S", "6c", 0.0946, 0.5734, 0.2696], ["S", "6c", 0.1024, 0.2413, 0.5843]], "relaxed_in": "r²SCAN", "before_relaxation": {"source": "a calculated one from the Materials Project", "space_group": "P6_3", "cell": {"a": 9.775, "c": 6.183}, "sites": [["Gd", "6c", 0.1548, 0.3802, 0], ["Mg", "2a", 0, 0, 0.3176], ["Al", "2b", "1/3", "2/3", 0.4211], ["S", "2b", "1/3", "2/3", 0.7849], ["S", "6c", 0.0927, 0.5699, 0.2691], ["S", "6c", 0.1052, 0.2433, 0.5796]]}}, "notes_on_the_results": {"notes": ["Through its 7 S, Gd shares a face with 1 Mg, edges with 4 Gd, 1 Mg and 1 Al, and corners with 6 Gd, 1 Mg and 2 Al. Through its 6 S, Mg shares faces with 3 Gd and 2 Mg, edges with 3 Gd, and corners with 3 Gd. Through its 4 S, Al shares edges with 3 Gd, and corners with 6 Gd.", "The formation energy is relative to ferromagnetic hcp Gd, hcp Mg, fcc Al and orthorhombic S₈.", "The relaxed crystal is itself among the listed phases, one from the Materials Project, and the Materials Project or the COD lists a sample in its space group.", "The magnetic order is undecided, since the lowest states are too close to rank with confidence.", "The band gap is indirect, from Γ to L. The least direct gap lies at Γ."]}, "run_times": {"relaxation_and_ground_state": ["The learned potential PET-OMat, first guess at the structure, which DFT may not use (24 atoms): 10 s on 4 vCPUs (AMD EPYC).", "r²SCAN single point, 2 runs (24 atoms, 36 k-points, spin-polarised): 38 s (light settings) and 51 s on 4 vCPUs (AMD EPYC).", "r²SCAN single point, 17 runs (spin-polarised): from 16 s (24 atoms, 36 k-points, light settings) to 87 s (24 atoms, 96 k-points) on 16 vCPUs (AMD EPYC), summing to 11 min.", "r²SCAN relaxation (24 atoms, 36 k-points, spin-polarised, 6 steps): 50 s on 16 vCPUs (AMD EPYC).", "r²SCAN single point with band energies, 3 runs (24 atoms, 96 k-points, spin-polarised): from 1.7 min (bands at 42 k-points) to 4.1 min (bands at 165 k-points) on 16 vCPUs, summing to 7.7 min.", "Together these used 5.3 vCPU-hours."]}}